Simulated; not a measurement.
{"formula": "Y2RuAuGa4", "space_group": "Amm2", "property": "electric field gradients and quadrupole couplings", "method": {"name": "r²SCAN", "program": "dft", "known_error": "These runs use's own PAW data, which differ from the ground state's."}, "notes": ["The gradients are for atoms at rest. Vzz is the tensor's principal value of largest size. A coupling is the size of eQVzz/h, for the isotope's tabulated quadrupole moment Q (Stone, IAEA, INDC(NDS)-0833, 2021). A site's number counts its element's sites in the structure's order.", "Spin–orbit coupling is left out, which can move the gradients at and beside Au. In our tests it moved some heavy elements' by next to nothing, and Bi's in Bi₂Se₃ by over half.", "At Y1, Y2, Ru, Ga1 and Ga2, a coarser mesh of k-points may change the gradient by up to a quarter, or by 0.04 × 10²¹ V/m² where it is small."], "caution": "Some of these results are doubtful; see the notes after them.", "structure": {"cell": {"a": 6.734, "b": 4.332, "c": 10.24}, "sites": [["Y", "2a", 0, 0, 0], ["Y", "2b", 0.5, 0, 0.1647], ["Ru", "2a", 0, 0, 0.2857], ["Au", "2b", 0.5, 0, 0.8746], ["Ga", "4c", 0.1905, 0, 0.7106], ["Ga", "4c", 0.2985, 0, 0.4473]], "relaxed_in": "r²SCAN", "starting_structure": "a calculated one from the Open Quantum Materials Database"}, "values": {"sites": {"Y1": {"Vzz_1e21_V_per_m2": -8.2, "asymmetry": 0.9}, "Y2": {"Vzz_1e21_V_per_m2": -1.82, "asymmetry": 0.57}, "Ru": {"Vzz_1e21_V_per_m2": 2.36, "asymmetry": 0.21, "isotope": "101Ru", "quadrupole_coupling_size_MHz": 26.3, "highest_NQR_line_MHz": 7.81}, "Au": {"Vzz_1e21_V_per_m2": 19.6, "asymmetry": 0.3, "Vzz_axis": "along a", "isotope": "197Au", "quadrupole_coupling_size_MHz": 260, "highest_NQR_line_MHz": 132}, "Ga1": {"Vzz_1e21_V_per_m2": 7.71, "asymmetry": 0.7, "isotope": "69Ga", "quadrupole_coupling_size_MHz": 31.9, "highest_NQR_line_MHz": 17.2}, "Ga2": {"Vzz_1e21_V_per_m2": -4.53, "asymmetry": 0.4, "isotope": "69Ga", "quadrupole_coupling_size_MHz": 18.8, "highest_NQR_line_MHz": 9.62}}}, "ground_state": {"method": "r²SCAN", "program": "dft", "energy_above_hull_meV_per_atom": 79, "magnetic_order": "none"}, "notes_on_the_results": {"notes": ["By Löwdin's projections in the DFT code, Au's d orbitals hold 9.49 electrons, and dxy + dx²−y² − (dxz + dyz)/2 − dz² is −0.01, with z along the axis of Vzz. These counts move charge from anions to cations, so they compare only between sites with like neighbours, and to about 0.03 electron. A positive imbalance makes Vzz more positive, but uneven p orbitals, which aren't counted, often outweigh it.", "The gradient at Au is less sure than the known error says. Those of linear gold(I) were 11 to 38% too small, and those of square-planar gold(III) up to 1.9 mm/s off, most of all where the measured one is near zero.", "Where the asymmetry is near 1, Vzz's sign and axis say little."]}, "run_times": {"this_property": ["r²SCAN single point with electric field gradients (8 atoms, 2,560 k-points): 1.7 min on 4 vCPUs (Intel Xeon).", "r²SCAN single point with electric field gradients on a coarser k-mesh as a check (8 atoms, 1,344 k-points): 78 s on 4 vCPUs (Intel Xeon).", "r²SCAN single point (8 atoms, 576 k-points): 43 s on 4 vCPUs (AMD EPYC).", "Together these used 15 vCPU-minutes."]}}